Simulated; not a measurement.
{"formula": "NdRh2B2C", "space_group": "I4/mmm", "property": "plasma frequency and Fermi velocity", "method": {"name": "r²SCAN", "program": "Our DFT code and BoltzTraP2 26.3.1", "known_error": "In our tests on 28 metals, its plasma frequencies missed the measured ones by 13% in the median and were mostly too high, most of all in the magnets Fe and FeSn, at 1.7 and 2.6 times the measured."}, "notes": ["BoltzTraP2 interpolated the bands from 264 irreducible k-points. The sums over the Fermi surface are at 300 K, without spin–orbit coupling. The plasma frequency is Drude's, unscreened. All electrons are taken to have one mean free path λ, which isn't calculated. Correlations that make electrons heavier are left out.", "The remaining notes are on the crystal's structure and ground state.", "Nd is calculated as trivalent, with its 4f electrons held in the core, so their moment and levels are left out. Its PAW file is pslibrary's, regenerated with an added f projector that was set by agreement with VASP."], "structure": {"cell": {"a": 3.842, "c": 10.289}, "sites": [["Nd", "2a", 0, 0, 0], ["Rh", "4d", 0, 0.5, 0.25], ["B", "4e", 0, 0, 0.3543], ["C", "2b", 0, 0, 0.5]], "relaxed_in": "r²SCAN", "starting_structure": "a calculated one from the Materials Project"}, "values": {"plasma_frequency_eV": 4.61, "rms_fermi_velocity_1e5_m_per_s": 5.64, "resistivity_times_mean_free_path_1e-16_ohm_m2": 14.2, "lowest_plasma_frequency_eV": 4.26, "highest_plasma_frequency_eV": 4.77, "resistivity_times_mean_free_path_along_best_axis_1e-16_ohm_m2": 13.3, "resistivity_times_mean_free_path_along_worst_axis_1e-16_ohm_m2": 16.2}, "ground_state": {"method": "r²SCAN", "program": "our DFT code", "energy_above_hull_meV_per_atom": 0, "magnetic_order_without_4f_moments": "none"}, "notes_on_the_results": {"notes": ["The plasma frequency is 4.77 eV in the ab plane and 4.26 along c, with a root mean square of 4.61.", "The resistivity times λ is 13.3 × 10⁻¹⁶ Ω m² in the ab plane and 16.2 along c, with a harmonic mean of 14.2."]}, "run_times": {"this_property": ["Our DFT code, r²SCAN single point with band energies, 3 runs (6 atoms, 576 k-points): from 9 s (bands at 100 k-points) to 15 s (bands at 320 k-points) on 4 vCPUs (AMD EPYC), summing to 33 s.", "BoltzTraP2, band interpolation and Boltzmann transport, 2 runs (6 atoms, 6 bands): 9 s (100 irreducible k-points) and 11 s (264 irreducible k-points) on 4 vCPUs (AMD EPYC).", "Together these used 3.5 vCPU-minutes."]}}